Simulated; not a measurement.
{"formula": "Sr2AgGaN", "space_group": "P2_1/m", "property": "Bader charges", "method": {"name": "r²SCAN, with Bader's analysis of the density", "program": "our DFT code", "known_error": "In our tests on over 100 crystals, our DFT code's and VASP's mean charges of an element differed by 0.01 e in the median, and by about 0.3 e at most, in perchlorates, where our DFT code's match a calculation with all the electrons."}, "notes": ["Sites are numbered by element in the order of the structure's list, and are given only where an element's atoms differ by 0.05 e or more.", "A Bader charge is not an oxidation state: in a salt it's usually smaller, and in an alloy it also counts how the atoms share the space.", "Our own script averages the atoms' charges, and gives any maximum of the density on a bond between two like atoms of a non-metal or metalloid to those atoms.", "Electrons between the atoms, as in an electride, count as an atom's unless the density has a maximum there."], "structure": {"cell": {"a": 7.482, "b": 4.029, "c": 8.655, "beta": 111.82}, "sites": [["Sr", "2e", 0.1781, 0.25, 0.3858], ["Sr", "2e", 0.1918, 0.25, 0.9664], ["Ag", "2e", 0.6706, 0.25, 0.2856], ["Ga", "2e", 0.5544, 0.25, 0.722], ["N", "2e", 0.8243, 0.25, 0.8288]], "relaxed_in": "r²SCAN", "starting_structure": "a calculated one from the Alexandria database"}, "values": {"mean_charges_e": {"Sr": 1.39, "Ag": -1.12, "Ga": 0.17, "N": -1.82}, "charges_of_unlike_sites_e": {"Sr1": 1.35, "Sr2": 1.42}, "mean_basin_volumes_Å3": {"Sr": 20.6, "Ag": 38.2, "Ga": 22.1, "N": 19.8}}, "ground_state": {"method": "r²SCAN", "program": "our DFT code", "energy_above_hull_meV_per_atom": 79, "magnetic_order": "none"}, "run_times": {"this_property": ["Our DFT code, r²SCAN single point with Bader charges (10 atoms, 360 k-points): 16 s on 16 vCPUs (AMD EPYC)."]}}